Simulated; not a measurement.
{"formula": "ScNiSi3", "space_group": "Cmmm", "property": "Seebeck coefficient against doping and temperature", "of": {"carriers": "electrons"}, "method": {"name": "Boltzmann equation at a constant relaxation time, on r²SCAN's bands with spin–orbit coupling", "program": "The DFT code and BoltzTraP2 26.3.1", "known_error": "In our tests on six undoped semimetals at 300 K, it had the wrong sign in four, and missed the measured coefficients by 9 to 177 μV/K. In later tests with the DFT code on ScAs and WSi₂, whose bands overlap by over 1 eV, it had the right signs, and missed their small coefficients by up to 7 μV/K. Our only test on a doped crystal whose bands overlap by over 0.1 eV in r²SCAN was Cu₃SbSe₄, which is really a semiconductor, and there it missed measured coefficients by up to 340 μV/K. Our checks add no k-points between the lines that a note describes, so a value can occasionally be off by several times what they show, above all where many bands cross near an edge, as in a supercell."}, "notes": ["Each mass is that of one parabolic band with as many electrons and the same conductivity or Seebeck coefficient. Those are of the electrons alone, and count the undoped crystal's own among them. The Seebeck mass is null where no such band was found.", "The values without an axis are for grains of all orientations side by side.", "While one sign of carrier conducts, the coefficient depends on how the relaxation time changes with energy, and not on its length. The second set of values has scattering in proportion to the density of states, which in doped crystals missed measurements by more, nearly always falling short, and sometimes had the wrong sign. Among undoped semimetals it had the measured sign in CoSi, NbP, NbAs, TaAs and ScAs, but on r²SCAN's bands not in Fe₂VAl.", "Doping only moves the Fermi level in the static crystal's bands, which is crude at 10²¹ per cm³. Phonon drag and polarons are left out, and whether the crystal can be so doped or so heated isn't calculated."], "caution": "Some of these results are doubtful; see the notes after them.", "structure": {"cell": {"a": 3.835, "b": 20.594, "c": 3.82}, "sites": [["Sc", "4i", 0, 0.1695, 0], ["Ni", "4j", 0, 0.3877, 0.5], ["Si", "4i", 0, 0.4429, 0], ["Si", "4j", 0, 0.0573, 0.5], ["Si", "4j", 0, 0.2818, 0.5]], "relaxed_in": "r²SCAN", "starting_structure": "a calculated one from the Materials Project"}, "values": {"net_doping_per_cm3": [1e+18, 1e+19, 1e+20, 1e+21], "seebeck_coefficient_microvolt_per_K": {"300 K": [2, 2, 2, 4], "600 K": [5, 5, 5, 7], "900 K": [9, 9, 9, 10]}, "seebeck_coefficient_with_scattering_by_density_of_states_microvolt_per_K": {"300 K": [0, 0, 0, -1], "600 K": [0, 0, 0, -1], "900 K": [0, 0, 0, -1]}, "seebeck_coefficient_by_axis_microvolt_per_K": {"a": {"300 K": [4, 4, 4, 6], "600 K": [9, 9, 9, 9], "900 K": [13, 13, 13, 13]}, "b": {"300 K": [-5, -5, -4, 2], "600 K": [-4, -4, -4, 3], "900 K": [-1, -1, -1, 4]}, "c": {"300 K": [1, 1, 1, 4], "600 K": [4, 4, 4, 6], "900 K": [8, 8, 8, 9]}}, "conductivity_over_relaxation_time_1e18_per_ohm_m_s": {"300 K": [360, 360, 360, 350], "600 K": [350, 350, 350, 340], "900 K": [350, 350, 350, 340]}, "conductivity_over_relaxation_time_by_axis_1e18_per_ohm_m_s": {"a": {"300 K": [480, 480, 480, 460], "600 K": [480, 480, 480, 460], "900 K": [480, 480, 480, 460]}, "b": {"300 K": [140, 140, 140, 140], "600 K": [140, 140, 140, 140], "900 K": [130, 130, 130, 130]}, "c": {"300 K": [440, 440, 440, 440], "600 K": [440, 440, 440, 430], "900 K": [440, 440, 440, 430]}}, "undoped_seebeck_coefficient_microvolt_per_K": {"300 K": 2, "600 K": 5, "900 K": 9}, "undoped_seebeck_coefficient_with_scattering_by_density_of_states_microvolt_per_K": {"300 K": 0, "600 K": 0, "900 K": 0}, "undoped_seebeck_coefficient_by_axis_microvolt_per_K": {"a": {"300 K": 4, "600 K": 9, "900 K": 13}, "b": {"300 K": -5, "600 K": -4, "900 K": -1}, "c": {"300 K": 1, "600 K": 4, "900 K": 8}}, "undoped_conductivity_over_relaxation_time_1e18_per_ohm_m_s": {"300 K": 360, "600 K": 350, "900 K": 350}, "undoped_conductivity_over_relaxation_time_by_axis_1e18_per_ohm_m_s": {"a": {"300 K": 480, "600 K": 480, "900 K": 480}, "b": {"300 K": 140, "600 K": 140, "900 K": 130}, "c": {"300 K": 440, "600 K": 440, "900 K": 440}}, "undoped_carriers_of_each_sign_per_cm3": {"300 K": 5.2e+21, "600 K": 5.2e+21, "900 K": 5.2e+21}, "fermi_level_above_the_conduction_band_bottom_eV": {"300 K": [1.5, 1.5, 1.5, 1.56], "600 K": [1.5, 1.5, 1.51, 1.56], "900 K": [1.5, 1.5, 1.51, 1.57]}, "conductivity_mass_in_electron_masses": {"300 K": [1.1, 1.1, 1.1, 1.1], "600 K": [1.1, 1.1, 1.1, 1.1], "900 K": [1.1, 1.1, 1.1, 1.1]}, "seebeck_mass_in_electron_masses": {"300 K": [null, null, null, null], "600 K": [0.38, 0.38, 0.38, 0.39], "900 K": [0.38, 0.38, 0.38, 0.38]}, "overlap_of_these_bands_eV": 2.41}, "ground_state": {"method": "r²SCAN", "program": "dft", "energy_above_hull_meV_per_atom": 0, "magnetic_order": "none"}, "notes_on_the_results": {"notes": ["The undoped crystal's own electrons and holes change the coefficient by 10 μV/K or more up to 10²¹ per cm³ at 300 K, up to 10²¹ at 600 K and up to 10²¹ at 900 K, and the second set's often at heavier doping and lower temperature too. Those values, of which some even have their sign reversed, hang on the overlap, and on giving electrons and holes the same relaxation time.", "The bands have an overlap of 2.41 eV, against an overlap of 2.37 eV without spin–orbit coupling. A narrow gap or an overlap can change much with the method, and these results with it.", "Within 0.3 eV of their bottom, the conduction bands have minima at the zone-boundary point k = (0.5, 0.5, 0.5) (one valley). Here k is in the reciprocal axes of the conventional cell. Valleys with a barrier of under 15 meV between them count as one. Where two bands cross, the interpolation can make the crossing look like a valley.", "The sums count the calculated bands' states within 1.2 eV of the band edges, with BoltzTraP2's limit on the Fermi function's argument (fd._FD_XMAX) set to 60. For the second set, our script finds the mean squared velocity at each energy in bins of 0.005 meV, on up to eight randomly shifted k-meshes.", "BoltzTraP2 interpolated the bands from 3,116 k-points that symmetry leaves distinct, and misses further points in and around the overlap by about 6 meV. The crystal's lattice planes lie up to 10.3 Å apart, so each k-point near a band edge was put on a line of 16 across the zone, at right angles to those planes. As a check, the sums were repeated with lines of half as many, and with a Fourier series that is smoother from one line to the next, and on a coarser mesh of the interpolated bands, each time with other random shifts. That changes the given tables of Seebeck coefficients and conductivities by 2% or less, with a coefficient's size taken as at least 86 μV/K and at most 500.", "If the real crystal has a gap, even HSE06 may leave it too narrow or closed, since the structure was relaxed without one, which can move the bonds that set it.", "The undoped values hang on the overlap, and the coefficient above all on the assumption that electrons and holes have the same relaxation time.", "No doping that was calculated gives the coefficient the carriers' own sign, so they have no power factor."]}, "run_times": {"this_property": ["r²SCAN+SOC single point with band energies, 14 runs (10 atoms, 324 k-points): from 21 s (bands at 60 k-points) to 1.7 min (bands at 230 k-points) on 16 vCPUs, summing to 15 min.", "BoltzTraP2, band interpolation and Boltzmann transport, 2 runs (10 atoms, 15 bands, 3,116 irreducible k-points): 3.4 min each on 16 vCPUs (AMD EPYC).", "BoltzTraP2, band interpolation and Boltzmann transport, 2 runs (10 atoms, 15 bands): 2.0 min (3,116 irreducible k-points) and 2.0 min (2,101 irreducible k-points) on 4 vCPUs (AMD EPYC).", "BoltzTraP2, band interpolation and search for valleys (10 atoms, 15 bands, 824 irreducible k-points): 25 s on 4 vCPUs (Intel Xeon).", "Together these used 6.1 vCPU-hours."]}}